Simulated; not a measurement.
{"material": "amorphous SiO₂", "defect": "S in place of Si", "method": "These results are calculated by density functional theory, in the hybrid HSE06 unless a key names another functional. The film is modelled by 6 periodic cells, with no surface, which were chosen from 12 for a low energy, a wide gap and few dangling bonds. First the learned potential PET-MAD-S 1.6 quenched them from the melt at about 80 K/ps, with springs to keep hot anions from pairing. r²SCAN then aged each by keeping whichever of over 100 local disturbances lowered it, and r²SCAN+rVV10 relaxed it to zero stress. Plain r²SCAN then relaxed its atoms once more. Each site is a random Si atom of a cell. The film only relaxes about the defect, and isn't melted or annealed with it, so an impurity that was there during growth may be bonded otherwise. Our plane-wave PAW DFT code relaxed each charge at fixed volume and spin, first in r²SCAN (500 eV) from distorted starts and from the neighbouring charges' structures, and then in HSE06 (450 eV) from the best of those, at the k-point (¼, ¼, ¼), with Γ too for the band edges. Spin–orbit coupling and zero-point motion are left out. Charged cells have Kumagai and Oba's correction, and vertical levels that of Gake et al., both in our own code, with the film's dielectric constants from perturbation theory in r²SCAN, at Γ in one to three of its cells.", "known_error": "In our tests, mostly on vacancies, H and main-group guests in oxides and nitrides, a site's thermodynamic level in HSE06 moved by 0.05 eV in VASP at the same structures (root mean square), by 0.2 in a cell four times as large, and by 0.2 with 60% more starts, which moved a mean of six sites by 0.1. Most hardly moved, and a few by 1 eV or more. Those starts moved HSE06's vertical levels by 0.4 eV, and formation energies in both HSE06 and r²SCAN by 0.2, apart from two sites in Si₃N₄. Where we compared them, HSE06's gaps of such cells lay from about 1.5 eV under measured ones (SiO₂ and AlN) to about 1 over (Nb₂O₅), so whether a level near an edge is in a real film's gap isn't settled.", "check_against_measurements": "In HSE06, eleven vertical levels in amorphous oxides were 0.9 eV from measured absorption, photoemission and detrapping energies (root mean square), which misses our bar of 0.6, though an absorption also has the attraction that these leave out. The error in a change was 1.2 eV, against 2.1 for predicting none. HSE06's thermodynamic levels in two silicate glasses failed against redox potentials in melts: under 80% of pairs were in order, and changes were worse than predicting none. A melt compensates each charge and these cells don't, and the errors follow the defect's charge, by about 1 eV for each unit.", "warnings": ["Some of these results are doubtful; see the notes after them."], "definitions": "A level is the Fermi level at which two relaxed charges are equal in energy, whatever barrier lies between them. A vertical level keeps the atoms of its first charge, and has no attraction between electron and hole. Each method's edges are its own highest filled and lowest empty levels of the same cell with nothing added. They can be tail states, and they and the film's own traps can lie on the miscoordinated atoms that a fast quench leaves. U is the level at which a charge gains an electron less that at which it loses one. It is given only at sites where every carrier is on or beside the defect, and the spin on the S changes in both steps with no bond between anions made or broken, so its mean needn't be the difference of the mean levels. A carrier counts as spread if under about half of it lies in a sphere of 15 atoms' volume. So small a cell can't hold a shallow, hydrogen-like state. A state with no unpaired electron is spin-restricted. Each method has its own state of each charge, which is the lowest that it found, except that one with a spread carrier has to be 0.7 eV lower to count, and one with a carrier trapped elsewhere 0.5 eV. Charges that weren't tried can be lower, as the film itself can trap further carriers. A bond is any contact within 0.45 Å of the covalent radii's sum that no third atom bridges at over 80°. Formation energies have the Fermi level at the method's own valence edge, and exchange atoms with orthorhombic S₈ and Si. They leave out what the glass itself gained, where undoing the defect shows a gain. If the S held all the change, its formal valence would be the charge plus 4. An atom's spin or share is that in its Voronoi cell.", "charges_tried": ["+2", "+1", "0", "−1"], "site": "3 of 6", "place_angstrom": [7.85, 5.89, 7.96], "bonds_of_the_Si_that_was_there_in_r2scan": "O at 1.59, O at 1.62, O at 1.62, O at 1.63 Å", "the_host_cells_atoms_by_number_of_bonds_in_r2scan": {"O": {"2": 72}, "Si": {"4": 36}}, "structure_before_relaxing_made_from_the_r2scan_host": {"lattice_angstrom": [[11.573, 0.278, -0.173], [0.278, 11.647, -0.398], [-0.173, -0.398, 12.012]], "positions_angstrom": {"O1": [11.55, 1.8, 0.83], "O2": [6.22, 11.76, 7.34], "O3": [9.06, 4.94, 7.55], "O4": [9.46, 1.67, 4.5], "O5": [2.82, 9.29, 10.07], "O6": [7.83, 0.16, 9.58], "O7": [5.97, 9.45, 3.18], "O8": [5.04, 8.09, 9.3], "O9": [9.36, 8.62, 0.98], "O10": [10.92, 0.62, 6.37], "O11": [7.13, 5.08, 9.16], "O12": [0.29, 8.32, 0.13], "O13": [6.18, 2.17, 6.28], "O14": [11.46, 4.52, 8.47], "O15": [6.84, 6.25, 6.73], "O16": [9.42, 6.23, 2.07], "O17": [9.95, 2.42, 8.13], "O18": [7.97, 3.73, 5.26], "O19": [4.25, 6.67, 6.3], "O20": [4.4, 7.66, 2.12], "O21": [3.64, 11.32, 11.55], "O22": [7.16, 9.54, 8.37], "O23": [1.06, 10.72, 11.32], "O24": [9.03, 8.34, 3.58], "O25": [0.81, 1.28, 8.5], "O26": [10.84, 4.31, 1.14], "O27": [2.21, 3.88, 9.85], "O28": [11.27, 8.5, 5.04], "O29": [9.69, 3.98, 3.41], "O30": [7.28, 8.12, 10.61], "O31": [9.84, 0.25, 11.17], "O32": [7.1, 7.46, 2.0], "O33": [9.38, 9.54, 9.69], "O34": [6.67, 11.41, 4.75], "O35": [1.03, 6.26, 1.43], "O36": [5.77, 2.05, 1.22], "O37": [2.91, 9.65, 0.79], "O38": [0.55, 5.64, 10.83], "O39": [10.62, 11.47, 8.32], "O40": [3.7, 2.53, 2.79], "O41": [3.81, 9.52, 7.5], "O42": [4.88, 0.26, 3.14], "O43": [10.87, 10.9, 0.81], "O44": [11.3, 9.16, 2.58], "O45": [2.97, 0.24, 9.46], "O46": [2.83, 4.79, 7.46], "O47": [3.2, 2.32, 7.94], "O48": [2.83, 7.27, -0.07], "O49": [8.33, 0.5, 6.56], "O50": [5.54, 6.06, 10.92], "O51": [5.14, 8.74, -0.09], "O52": [2.07, 9.24, 5.57], "O53": [10.55, 3.68, 5.95], "O54": [6.18, 2.53, 3.71], "O55": [4.28, 10.4, 4.9], "O56": [2.76, 7.27, 8.41], "O57": [4.34, 1.89, 10.96], "O58": [8.51, 7.28, 8.47], "O59": [1.81, 7.33, 3.75], "O60": [1.57, 6.69, 6.22], "O61": [5.64, 11.17, 9.85], "O62": [9.91, 10.68, 4.3], "O63": [0.06, 3.0, 11.02], "O64": [4.72, 4.18, 9.17], "O65": [2.75, 4.99, 2.92], "O66": [5.87, 7.0, 4.3], "O67": [11.7, 5.56, 3.37], "O68": [1.82, 3.33, 1.11], "O69": [5.49, 4.56, 5.28], "O70": [2.43, 0.01, 6.89], "O71": [6.23, 3.59, 11.29], "O72": [4.28, 4.17, 0.85], "Si73": [10.28, 3.91, 7.55], "Si74": [9.55, 11.15, 9.48], "Si75": [2.54, 10.13, 11.44], "Si76": [1.23, 6.99, 0.02], "Si77": [10.85, 9.31, 1.02], "Si78": [2.36, 0.97, 8.18], "Si79": [3.82, 8.29, 0.74], "Si80": [5.73, 7.65, 10.69], "Si81": [1.28, 7.89, 5.18], "Si82": [9.57, 0.42, 5.51], "Si83": [10.37, 9.19, 3.91], "Si84": [8.11, 8.6, 9.3], "Si85": [3.59, 8.6, 8.82], "Si86": [5.63, 6.13, 5.65], "Si87": [6.75, 11.07, 8.69], "Si88": [8.7, 7.67, 2.13], "Si89": [5.91, 4.7, 10.13], "Si90": [0.65, 4.19, 10.08], "Si91": [2.87, 6.34, 7.09], "Si92": [5.47, 10.8, 3.89], "Si93": [10.89, 1.11, 7.92], "Si94": [5.82, 7.87, 2.92], "Si95": [3.24, 10.19, 6.12], "Si96": [6.72, 0.65, 6.44], "Si97": [4.03, 0.35, 10.66], "Si98": [0.32, 3.05, 0.6], "Si99": [9.45, 3.27, 4.8], "Si100": [10.43, 5.05, 2.49], "Si101": [5.29, 3.13, 0.09], "Si102": [1.47, 5.98, 2.95], "Si103": [3.26, 3.78, 8.63], "Si104": [3.12, 3.77, 1.92], "Si105": [5.14, 1.8, 2.71], "Si106": [6.44, 3.27, 5.12], "Si107": [11.2, 0.36, 0.21], "S108": [7.85, 5.89, 7.96]}}, "gap_in_hse06_ev": 7.48, "gap_in_r2scan_ev": 6.37, "levels": [{"charges": "+2/+1", "above_valence_edge_in_hse06_ev": 2.73, "below_conduction_edge_in_hse06_ev": 4.75, "above_valence_edge_in_r2scan_ev": 1.71, "notes_on_hse06": ["Here the spin changes on the atoms beside the S, and hardly on the S itself."]}, {"charges": "+1/0", "above_valence_edge_in_hse06_ev": 2.12, "below_conduction_edge_in_hse06_ev": 5.36, "above_valence_edge_in_r2scan_ev": 1.25, "notes_on_hse06": ["Here the spin changes on the atoms beside the S, and hardly on the S itself."]}, {"charges": "0/−1", "above_valence_edge_in_hse06_ev": 5.64, "below_conduction_edge_in_hse06_ev": 1.84, "above_valence_edge_in_r2scan_ev": 4.61}, {"charges": "+2/0", "above_valence_edge_in_hse06_ev": 2.42, "below_conduction_edge_in_hse06_ev": 5.05, "above_valence_edge_in_r2scan_ev": 1.48}], "vertical_levels": [{"from_charge": "+2", "to_charge": "+1", "above_valence_edge_in_hse06_ev": 6.07, "below_conduction_edge_in_hse06_ev": 1.41}, {"from_charge": "+1", "to_charge": "0", "above_valence_edge_in_hse06_ev": 3.67, "below_conduction_edge_in_hse06_ev": 3.81}, {"from_charge": "0", "to_charge": "+1", "above_valence_edge_in_hse06_ev": 0.69, "below_conduction_edge_in_hse06_ev": 6.79}, {"from_charge": "−1", "to_charge": "0", "above_valence_edge_in_hse06_ev": 2.53, "below_conduction_edge_in_hse06_ev": 4.95}], "states_in_hse06": [{"charge": "+2", "unpaired_electrons": 0, "lowest_of_the_charges_tried_at_fermi_levels": "below 2.42 eV", "formation_energy_in_r2scan_ev": 5.57, "correction_included_in_hse06_ev": 1.68, "bonds_of_the_added_S": "O at 1.45, O at 1.46, O at 1.47, O at 1.49 Å", "unpaired_electrons_tried_in_either_method": [0], "starts": {"HSE06": 2, "r²SCAN": 10}, "largest_force_ev_per_angstrom": 0.02, "relaxed_positions_of_atoms_that_moved_over_0.15_angstrom": {"O1": [11.43, 1.84, 0.72], "O3": [8.86, 4.94, 7.55], "O6": [7.83, -0.02, 9.56], "O14": [11.31, 4.67, 8.5], "O15": [6.88, 6.17, 6.89], "O22": [7.14, 9.39, 8.28], "O31": [9.84, 0.02, 11.15], "O33": [9.43, 9.37, 9.52], "O53": [10.44, 3.81, 5.97], "O57": [4.48, 1.81, 10.89], "O58": [8.44, 7.06, 8.46], "O61": [5.62, 11.04, 9.76], "Si74": [9.58, 11.02, 9.42]}}, {"charge": "+1", "unpaired_electrons": 1, "carriers": "on or beside the defect", "formation_energy_in_r2scan_ev": 7.28, "correction_included_in_hse06_ev": 0.45, "bonds_of_the_added_S": "O at 1.52, O at 1.53, O at 1.55 Å", "atoms_with_most_spin": [{"atom": "O15", "spin": 0.89, "from_the_added_atom_angstrom": 2.6, "bonds": "Si at 1.67 Å"}], "unpaired_electrons_tried_in_either_method": [1], "starts": {"HSE06": 2, "r²SCAN": 12}, "largest_force_ev_per_angstrom": 0.031, "relaxed_positions_of_atoms_that_moved_over_0.15_angstrom": {"O1": [11.37, 1.77, 0.88], "O2": [6.29, 11.58, 7.33], "O3": [9.33, 4.72, 8.55], "O4": [9.59, 1.85, 4.63], "O6": [7.96, -0.06, 9.46], "O11": [7.31, 5.09, 9.53], "O14": [11.77, 4.26, 8.61], "O15": [6.38, 6.7, 6.72], "O17": [10.13, 2.19, 8.28], "O18": [7.94, 3.73, 5.59], "O19": [3.92, 6.67, 6.03], "O22": [7.26, 9.32, 8.31], "O24": [8.94, 8.46, 3.54], "O25": [0.94, 1.01, 8.58], "O26": [10.72, 4.23, 1.31], "O27": [2.45, 3.88, 10.0], "O29": [9.58, 4.26, 3.71], "O30": [7.24, 7.96, 10.56], "O31": [9.87, 0.11, 11.09], "O33": [9.45, 9.31, 9.67], "O36": [5.8, 2.13, 1.35], "O39": [10.76, 11.18, 8.28], "O40": [3.79, 2.6, 3.02], "O45": [3.29, 0.23, 9.32], "O50": [5.33, 6.11, 10.77], "O53": [10.43, 3.86, 6.25], "O54": [6.28, 2.57, 3.84], "O57": [4.59, 1.8, 10.95], "O58": [8.63, 6.95, 8.63], "O60": [1.34, 6.75, 6.31], "O61": [5.81, 11.02, 9.85], "O62": [9.91, 10.81, 4.19], "O63": [0.27, 3.0, 11.27], "O64": [4.87, 4.12, 9.06], "O66": [5.7, 6.9, 4.11], "O68": [1.68, 3.17, 1.56], "O69": [5.49, 4.57, 5.43], "O70": [2.54, 0.06, 6.78], "O71": [6.11, 3.72, 11.45], "O72": [4.06, 4.01, 0.85], "Si73": [10.47, 3.7, 7.85], "Si74": [9.66, 10.93, 9.43], "Si84": [8.15, 8.42, 9.32], "Si86": [5.36, 6.18, 5.5], "Si87": [6.86, 10.87, 8.64], "Si90": [0.87, 4.11, 10.26], "Si91": [2.7, 6.38, 7.07], "Si93": [11.03, 0.86, 7.96], "Si97": [4.24, 0.28, 10.6], "Si98": [0.26, 3.01, 0.83], "Si99": [9.42, 3.41, 5.03], "Si104": [3.07, 3.72, 2.11], "Si105": [5.22, 1.85, 2.85], "Si106": [6.42, 3.26, 5.29], "S108": [8.08, 5.54, 8.29]}}, {"charge": "0", "unpaired_electrons": 0, "carriers": "on or beside the defect", "lowest_of_the_charges_tried_at_fermi_levels": "above 2.42 eV and below 5.64 eV", "formation_energy_in_r2scan_ev": 8.53, "bonds_of_the_added_S": "O at 1.55, O at 1.57, O at 1.63, O at 2.08 Å", "other_minima": [{"uncorrected_energy_over_this_in_hse06_ev": 0.15, "unpaired_electrons": 0}], "unpaired_electrons_tried_in_either_method": [0, 2], "starts": {"HSE06": 3, "r²SCAN": 24}, "largest_force_ev_per_angstrom": 0.021, "relaxed_positions_of_atoms_that_moved_over_0.15_angstrom": {"O1": [11.29, 1.77, 0.8], "O3": [9.26, 4.74, 8.57], "O4": [9.57, 1.89, 4.56], "O6": [7.96, -0.1, 9.48], "O8": [4.97, 8.33, 9.3], "O13": [6.02, 2.11, 6.3], "O14": [11.71, 4.28, 8.6], "O15": [6.4, 6.54, 7.01], "O16": [9.51, 6.34, 2.14], "O17": [10.09, 2.2, 8.33], "O18": [7.88, 3.69, 5.58], "O19": [3.94, 6.65, 6.09], "O21": [3.75, 11.29, 11.45], "O22": [7.2, 9.35, 8.23], "O23": [1.16, 10.81, 11.48], "O24": [8.96, 8.49, 3.58], "O25": [0.88, 0.92, 8.65], "O26": [10.7, 4.19, 1.37], "O27": [2.37, 3.86, 9.99], "O28": [11.19, 8.63, 5.05], "O29": [9.53, 4.32, 3.75], "O30": [7.25, 7.88, 10.43], "O31": [9.98, -0.04, 10.98], "O33": [9.42, 9.22, 9.52], "O36": [5.83, 2.19, 1.28], "O39": [10.67, 11.14, 8.13], "O45": [3.26, 0.23, 9.31], "O46": [2.68, 4.86, 7.54], "O47": [2.99, 2.37, 7.87], "O49": [8.34, 0.65, 6.49], "O50": [5.26, 6.07, 10.6], "O53": [10.36, 3.84, 6.28], "O57": [4.55, 1.8, 10.92], "O58": [8.54, 6.96, 8.35], "O60": [1.36, 6.81, 6.33], "O61": [5.81, 11.05, 9.83], "O62": [9.91, 10.85, 4.22], "O63": [0.16, 3.07, 11.26], "O64": [4.76, 4.02, 8.97], "O68": [1.67, 3.15, 1.46], "O71": [6.1, 3.73, 11.28], "O72": [4.07, 4.04, 0.77], "Si73": [10.36, 3.75, 7.91], "Si74": [9.65, 10.84, 9.33], "Si80": [5.65, 7.64, 10.56], "Si84": [8.09, 8.35, 9.14], "Si86": [5.48, 6.23, 5.76], "Si87": [6.85, 10.89, 8.61], "Si89": [5.77, 4.69, 10.01], "Si90": [0.8, 4.15, 10.24], "Si91": [2.71, 6.39, 7.09], "Si93": [10.97, 0.89, 7.95], "Si97": [4.22, 0.28, 10.58], "Si98": [0.21, 3.01, 0.8], "Si99": [9.37, 3.42, 5.05], "Si100": [10.38, 5.1, 2.66], "Si106": [6.35, 3.3, 5.25], "S108": [7.99, 5.55, 7.94]}}, {"charge": "−1", "unpaired_electrons": 1, "carriers": "on or beside the defect", "lowest_of_the_charges_tried_at_fermi_levels": "above 5.64 eV", "formation_energy_in_r2scan_ev": 13.15, "correction_included_in_hse06_ev": 0.42, "bonds_of_the_added_S": "O at 1.56, O at 1.80, O at 1.82 Å", "atoms_with_most_spin": [{"atom": "S108", "spin": 0.63}], "unpaired_electrons_tried_in_either_method": [1], "starts": {"HSE06": 1, "r²SCAN": 26}, "largest_force_ev_per_angstrom": 0.05, "relaxed_positions_of_atoms_that_moved_over_0.15_angstrom": {"O3": [9.09, 5.09, 7.74], "O4": [9.56, 1.84, 4.47], "O6": [7.86, 0.22, 9.72], "O8": [5.12, 8.16, 9.2], "O11": [7.38, 4.22, 9.16], "O13": [6.01, 2.1, 6.25], "O15": [6.63, 6.52, 6.76], "O18": [7.91, 3.64, 5.49], "O19": [4.02, 6.65, 6.05], "O22": [7.38, 9.59, 8.37], "O26": [10.75, 4.18, 1.3], "O29": [9.49, 4.25, 3.58], "O30": [7.4, 8.06, 10.46], "O31": [10.04, 0.38, 11.1], "O33": [9.48, 9.63, 9.84], "O34": [6.63, 11.28, 4.84], "O37": [3.08, 9.55, 0.7], "O40": [3.71, 2.55, 2.95], "O49": [8.31, 0.64, 6.43], "O50": [5.82, 5.93, 10.47], "O51": [5.24, 8.43, -0.25], "O53": [10.47, 3.82, 6.07], "O58": [9.0, 7.38, 8.46], "O60": [1.41, 6.71, 6.31], "O63": [0.12, 3.0, 11.18], "O64": [4.75, 3.96, 9.15], "O68": [1.76, 3.34, 1.34], "Si79": [3.92, 8.16, 0.62], "Si80": [5.87, 7.53, 10.47], "Si84": [8.34, 8.61, 9.25], "Si89": [6.04, 4.39, 10.02], "Si98": [0.31, 3.03, 0.75], "Si99": [9.38, 3.39, 4.91], "Si104": [3.11, 3.77, 2.09], "S108": [8.19, 5.81, 8.78]}}], "notes_on_the_results": {"warnings": ["HSE06 often shares a hole between two O in silica, as at five of our six sites of Al there, where spin resonance finds it on one."]}}